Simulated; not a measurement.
{"material": "amorphous Si₈₁La₁₄Al₅ oxynitride with 56% N", "nominal_atomic_percent": {"Al": 2.01, "La": 5.63, "N": 33.49, "O": 26.32, "Si": 32.55}, "how_its_cells_were_made": "The learned potential PET-MAD-S 1.6 cooled 6 melts of about 100 atoms (starting temperature 3900 to 4100 K) at 85 to 91 K/ps, with its pressure corrected to DFT's, to 45% of their starting temperature, and then to 300 K in a few ps. VASP, in r²SCAN+rVV10 without spin, then relaxed each glass's atoms and volume at 0 K. Springs kept the hot anions from pairing. So fast a quench leaves more disorder than a real glass has, and the composition may really crystallise or unmix.", "cell": "Number 4 of 6. One cell's values scatter about the glass's.", "atoms_in_the_cell": {"Al": 2, "La": 6, "N": 34, "O": 27, "Si": 33}, "structure": {"method": "A learned potential's quench, last relaxed in r²SCAN+rVV10 by our DFT code.", "cubic_cell_side_angstrom": 10.918, "positions_angstrom": {"Al": [[1.88, 1.21, 5.82], [0.16, 9.45, 5.3]], "La": [[10.12, 4.66, 10.62], [3.75, 8.39, 4.92], [7.39, 10.24, 5.77], [0.02, 7.17, 7.9], [6.09, 3.69, 10.55], [4.3, 0.48, 9.09]], "N": [[8.45, 8.48, 8.35], [4.01, 10.8, 0.61], [1.66, 9.08, 0.62], [8.42, 1.67, 6.89], [8.61, 2.01, 4.16], [8.92, 6.27, 2.67], [9.79, 4.7, 7.41], [9.17, 7.03, 10.67], [0.24, 0.69, 10.81], [1.46, 4.74, 7.01], [6.65, 0.0, 8.23], [0.07, 1.7, 2.69], [3.71, 6.2, 8.17], [1.45, 10.75, 4.73], [0.05, 3.02, 9.12], [3.47, 4.8, 10.75], [8.53, 1.65, 9.82], [3.91, 7.27, 10.4], [1.27, 6.49, 10.02], [9.3, 3.52, 1.78], [6.06, 8.11, 8.96], [6.16, 2.68, 8.29], [2.73, 6.18, 5.39], [7.92, 9.87, 10.48], [6.57, 7.98, 6.28], [6.3, 1.33, 0.3], [5.61, 6.57, 4.14], [8.36, 6.08, 5.32], [3.76, 9.03, 7.9], [6.02, 1.98, 5.48], [8.67, 0.62, 1.73], [1.15, 8.83, 6.77], [0.36, 2.16, 6.42], [4.24, 4.0, 6.34]], "O": [[2.64, 6.68, 1.65], [7.81, 9.62, 3.66], [1.62, 2.9, 0.79], [10.35, 0.46, 8.28], [3.28, 2.46, 9.56], [4.45, 4.1, 3.55], [3.49, 1.85, 4.83], [10.57, 9.1, 9.77], [0.19, 6.94, 1.56], [10.9, 5.42, 4.55], [5.2, 1.09, 2.92], [6.93, 4.39, 3.0], [5.02, 10.45, 5.06], [7.37, 5.85, 7.83], [10.41, 10.1, 3.31], [7.24, 3.91, 6.15], [1.87, 10.26, 9.16], [9.83, 10.57, 5.92], [3.35, 9.14, 2.82], [2.72, 0.35, 7.09], [10.27, 7.91, 4.78], [9.23, 8.84, 1.58], [7.69, 4.98, 0.52], [1.86, 0.32, 2.04], [4.23, 2.63, 1.08], [5.21, 5.74, 1.63], [2.0, 3.77, 4.53]], "Si": [[7.13, 7.47, 7.81], [5.69, 3.16, 6.74], [7.47, 1.52, 8.36], [2.27, 9.75, 7.63], [3.58, 3.55, 4.77], [8.35, 5.08, 6.74], [4.96, 1.1, 1.3], [0.7, 0.28, 3.35], [4.38, 7.8, 8.81], [2.91, 9.91, 1.51], [8.22, 4.76, 2.06], [9.03, 8.58, 10.05], [7.09, 9.53, 9.04], [1.4, 5.14, 5.24], [1.47, 7.36, 0.66], [8.91, 10.06, 2.59], [0.84, 10.03, 10.37], [9.28, 2.07, 2.64], [3.15, 5.33, 6.83], [7.74, 2.38, 5.43], [9.52, 7.27, 1.39], [3.06, 3.16, 0.04], [0.9, 1.52, 1.24], [5.55, 5.23, 3.15], [6.88, 6.9, 5.08], [2.87, 6.01, 9.65], [9.68, 6.49, 4.26], [4.95, 1.03, 4.51], [7.85, 0.61, 0.21], [10.29, 1.53, 9.51], [10.04, 1.02, 6.77], [3.93, 6.22, 0.8], [0.2, 3.57, 7.49]]}}, "density": {"method": "The volume that VASP's r²SCAN+rVV10 gave after the learned potential's quench.", "known_error": "It was 4% from the measured density (root mean square) in 45 oxide glasses and dense films.", "g_per_cm3": 3.47}, "thermal_conductivity": {"method": "Calculated by the harmonic theory of Allen and Feldman, in r²SCAN+rVV10 without spin, by our plane-wave PAW DFT code. That relaxed the cell's atoms again at its volume, to 0.003 eV/Å, and found its force constants by perturbation theory, at 500 eV and Γ. They were interpolated to 4×4×4 wavevectors, with the long-ranged forces of the Born charges. A mode's diffusivity sums its couplings to the others by the heat flux, and we gave that sum's delta function a Gaussian's standard deviation of 1.5 meV, which is four spacings of the lower half of the modes. The modes have Bose–Einstein statistics, and the structure is frozen at every temperature. Anharmonicity, the long free paths of sound waves, any electrons' heat and a film's interfaces are left out.", "known_error": "It usually reads low, and it failed its check on films. For about 55 bulk oxide glasses at room temperature, it gave a median 0.8 of the measured value, and 0.65 to 1.1 for eight in ten. About a quarter of those were measured as diffusivities, which we multiplied by our own heat capacities. For 19 oxide and nitride films the median was 0.8 too, but that range was 0.5 to 1.6, and it predicted the changes between one laboratory's films no better than assuming none. In–Zn and In–Ga–Zn oxides read 0.45 to 0.75, and no oxide of Hf or Zr could be checked. Other temperatures are nearly unchecked, and the cold values can be much lower still, as Si₃N₄'s was at 100 K.", "at_300_k_w_per_m_k": 0.935, "along_x_y_and_z_at_300_k_w_per_m_k": [1.01, 0.929, 0.868], "by_temperature_w_per_m_k": {"100 K": 0.379, "150 K": 0.581, "200 K": 0.735, "250 K": 0.849, "300 K": 0.935, "400 K": 1.05, "500 K": 1.12, "600 K": 1.17}}, "dielectric_response": {"method": "Perturbation theory in r²SCAN+rVV10 by our DFT code, on a shifted 2×2×2 mesh, with the ions' part from the harmonic modes at Γ. One soft mode can dominate that part in a cell.", "known_error": "These weren't themselves checked against measurements. In 356 oxide cells both constants were a median 2% above those of a method in VASP, whose static constant erred by about 25% against measured oxides. That one was 1.6 to 1.8 times too high for five of nine films with much La or Zr, and only 0.4 to 0.6 of the four highest measured constants, those of Nb₂O₅, SrTa₂O₆, LaLuO₃ and a bismuth borate.", "electronic_dielectric_constant": 3.6, "static_dielectric_constant": 9.68, "mean_born_charges_e": {"Al": 2.92, "La": 3.95, "N": -2.37, "O": -2.01, "Si": 3.19}}, "run_times": ["r²SCAN+rVV10 relaxation, perturbation theory with a field and Allen–Feldman sums in our DFT code (102 atoms): 427 s on 16 vCPUs (AMD EPYC)."]}